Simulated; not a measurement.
{"series": "ScI3* → ScI2* + I*, on the clean faces of conductors", "what_changes": "the face", "about": "These values are gathered from the members' own records, and the series may have further members that aren't given here. A pair of members is compared in the methods that have both. The methods disagree on it if two put it in opposite orders, each by more than any stated margin, and it's otherwise too close to tell if one is within that margin. Signs are counted likewise. A percentage is null where the mean size is within the margin. Agreement between methods doesn't show that they're right.", "quantities": [{"quantity": "the reaction's energy, in eV", "methods_and_checks": ["Plane-wave PAW DFT. rev-vdW-DF2 made the structures and vibrations, from starts that learned potentials proposed, and r²SCAN+rVV10, optB88-vdW and RPBE are single points on those structures. optB88-vdW is close kin to rev-vdW-DF2, so their agreement shows little, and RPBE has no dispersion, so it binds large fragments too weakly. A star marks what is adsorbed. Each fragment is alone in its cell on a clean face, where a film that grows is crowded and rough. Energies are electronic, with no zero-point energy unless they say so. Against 9 binding energies of H, O and small molecules on Ru, Rh and Ir, derived from measurements, the mean absolute error was 0.33 eV (29% of the mean size) in rev-vdW-DF2, 0.49 (43%) in r²SCAN+rVV10, 0.33 (29%) in optB88-vdW and 0.29 (25%) in RPBE. In rev-vdW-DF2, all of them were too strong. RPBE's error is mostly that of NH₃ and two alkanes, which it binds too weakly or not at all. In rev-vdW-DF2, 7 differences between them of over 0.2 eV (0.61 on average) were 25% off, and 100% had the right sign. So rev-vdW-DF2 missed our pass mark (0.2 eV and 25%, with differences under 50% off and 85% right in sign). Trends between faces are barely tested. No measured case had a halogen, a precursor or a large ligand, or was on Mo or a compound. In all 26 whole reactions that were checked against tabulated enthalpies (of metal halides, carbonyls and RuO₄), all four methods put the way from the gaseous precursor to the film too far uphill, by a mean 1.6 to 1.9 eV a molecule (47% to 57% of the mean size). Their spread doesn't show this error, and how it's shared among the steps is unknown."], "members": [{"member": "Al₃Sc(111)", "rev-vdW-DF2": 0.64, "r²SCAN+rVV10": 0.64, "optB88-vdW": 0.68, "RPBE": 0.59}, {"member": "ScSi(010)", "rev-vdW-DF2": 0.47, "r²SCAN+rVV10": 0.3, "optB88-vdW": 0.43, "RPBE": 0.24}], "agreement": {"margin": 0.05, "all methods but RPBE": {"on_each_member's_sign": {"agree": 2, "disagree": 0}, "on_each_pair's_order": {"agree": 1, "disagree": 0}}, "all methods": {"on_each_member's_sign": {"agree": 2, "disagree": 0}, "on_each_pair's_order": {"agree": 1, "disagree": 0}}, "r²SCAN+rVV10 against rev-vdW-DF2": {"on_each_member's_sign": {"agree": 2, "disagree": 0}, "on_each_pair's_order": {"agree": 1, "disagree": 0}, "mean_difference": -0.085, "mean_absolute_difference_as_percent_of_the_mean_size": 15.3, "mean_absolute_difference_in_changes_between_members_as_percent_of_their_mean_size": 100.0}, "optB88-vdW against rev-vdW-DF2": {"on_each_member's_sign": {"agree": 2, "disagree": 0}, "on_each_pair's_order": {"agree": 1, "disagree": 0}, "mean_difference": 0.0, "mean_absolute_difference_as_percent_of_the_mean_size": 7.2, "mean_absolute_difference_in_changes_between_members_as_percent_of_their_mean_size": 47.1}, "RPBE against rev-vdW-DF2": {"on_each_member's_sign": {"agree": 2, "disagree": 0}, "on_each_pair's_order": {"agree": 1, "disagree": 0}, "mean_difference": -0.14, "mean_absolute_difference_as_percent_of_the_mean_size": 25.2, "mean_absolute_difference_in_changes_between_members_as_percent_of_their_mean_size": 105.9}}}, {"quantity": "the barrier, as the rise from the reactants to the highest of them, the top and the products, in eV", "methods_and_checks": ["Plane-wave PAW DFT. rev-vdW-DF2 made the structures and vibrations, from starts that learned potentials proposed, and r²SCAN+rVV10, optB88-vdW and RPBE are single points on those structures. optB88-vdW is close kin to rev-vdW-DF2, so their agreement shows little, and RPBE has no dispersion, so it binds large fragments too weakly. A star marks what is adsorbed. Each fragment is alone in its cell on a clean face, where a film that grows is crowded and rough. Energies are electronic, with no zero-point energy unless they say so. Against 15 barriers of small molecules on Ru, Rh, Ir and NiAl, derived from measurements (three are those of functionals that match molecular beams, one of them RPBE), the mean absolute error was 0.41 eV (46% of the mean size) in rev-vdW-DF2, 0.50 (55%) in r²SCAN+rVV10, 0.35 (39%) in optB88-vdW and 0.16 (18%) in RPBE. On average rev-vdW-DF2 put the 7 from the gas 0.56 eV (77%) too low, the 5 splittings on the surface 0.29 eV (31%) too low and the 3 recombinations 0.28 eV (22%) too high. In rev-vdW-DF2, 29 differences between them of over 0.2 eV (0.87 on average) were 58% off, and 86% had the right sign. So rev-vdW-DF2 missed our pass mark (0.2 eV and 25%, with differences under 50% off and 85% right in sign). RPBE met it. Trends between faces are barely tested. No measured case had a halogen, a precursor or a large ligand, or was on Mo or a silicide. In all 26 whole reactions that were checked against tabulated enthalpies (of metal halides, carbonyls and RuO₄), all four methods put the way from the gaseous precursor to the film too far uphill, by a mean 1.6 to 1.9 eV a molecule (47% to 57% of the mean size). Their spread doesn't show this error, and how it's shared among the steps is unknown."], "members": [{"member": "Al₃Sc(111)", "rev-vdW-DF2": 0.69, "r²SCAN+rVV10": 0.75, "optB88-vdW": 0.71, "RPBE": 0.66}, {"member": "ScSi(010)", "rev-vdW-DF2": 0.78, "r²SCAN+rVV10": 0.64, "optB88-vdW": 0.72, "RPBE": 0.58}], "agreement": {"margin": 0.05, "all methods but RPBE": {"on_each_member's_sign": {"agree": 2, "disagree": 0}, "on_each_pair's_order": {"agree": 0, "disagree": 1}}, "all methods": {"on_each_member's_sign": {"agree": 2, "disagree": 0}, "on_each_pair's_order": {"agree": 0, "disagree": 1}}, "r²SCAN+rVV10 against rev-vdW-DF2": {"on_each_member's_sign": {"agree": 2, "disagree": 0}, "on_each_pair's_order": {"agree": 0, "disagree": 1}, "mean_difference": -0.04, "mean_absolute_difference_as_percent_of_the_mean_size": 13.6, "mean_absolute_difference_in_changes_between_members_as_percent_of_their_mean_size": 222.2}, "optB88-vdW against rev-vdW-DF2": {"on_each_member's_sign": {"agree": 2, "disagree": 0}, "on_each_pair's_order": {"agree": 0, "disagree": 0, "too_close_to_tell": 1}, "mean_difference": -0.02, "mean_absolute_difference_as_percent_of_the_mean_size": 5.4, "mean_absolute_difference_in_changes_between_members_as_percent_of_their_mean_size": 88.9}, "RPBE against rev-vdW-DF2": {"on_each_member's_sign": {"agree": 2, "disagree": 0}, "on_each_pair's_order": {"agree": 0, "disagree": 1}, "mean_difference": -0.115, "mean_absolute_difference_as_percent_of_the_mean_size": 15.6, "mean_absolute_difference_in_changes_between_members_as_percent_of_their_mean_size": 188.9}}}]}